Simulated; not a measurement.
{"formula": "UPt4Ge12", "space_group": "Im-3", "property": "relaxed structure and formation energy", "method": {"name": "r²SCAN", "program": "dft", "known_error": "On compounds of Pa to Cm in our tests, with or without rVV10, it missed over 50 measured formation enthalpies by 0.07 to 0.08 eV per atom and 147 volumes by 2.2% on average. Its competing phases and elements may have used any of our builds. Put on one zero, their energies agreed within 0.13 meV per atom in nine of ten, but about one magnetic run in fifty ended in another state."}, "notes": ["A learned potential took the relaxation's first steps, and DFT finished it. No distortion of lower symmetry was looked for, except any that an order of spins or orbitals brings, so the crystal may be unstable against one.", "The values with spin–orbit coupling rest on a further run, with no atom moved and the spins started along c. All the others leave it out. With Pa to Cm we haven't tested the coupling's effect on the formation energy against measurement, and it can differ much between functionals and between programs.", "The hull is built from a list of measured and predicted phases of these elements, in the same method. Most of those were relaxed by a learned potential and then loosely by DFT, which in a few left the potential's cell as it was.", "In our tests the cohesive energies of 22 transition metals missed by 0.4 eV per atom on average, and a compound carries its elements' errors in proportion.", "In our tests the cohesive energies of Th to Cm missed by up to 1 eV per atom.", "The states at the Fermi level are averaged over about 0.1 eV.", "The formation energy is relative to α-U, fcc Pt and diamond Ge.", "Our list of phases has no other structure of this formula, so none was compared.", "A partly filled 5f shell has several states in r²SCAN, and a calculation can end in one that is up to 0.1 eV per atom above the lowest, with another gap and another ranking of the magnetic orders. In our tests, r²SCAN's volumes for metals with moments on uranium ran from 4% too small to 7% too large.", "The moments on uranium are the spins alone, without the orbital moment, which opposes the spin and is usually as large or larger. The real moments on uranium, and their order, may be quite different, and in many such metals they vanish.", "Uranium has no stable isotope, so this crystal is radioactive.", "DFT can miss strong correlation in the 5f bands of uranium, so the real states at the Fermi level may be quite different.", "r²SCAN can give a metal moments that are too large, or that the real one lacks, and can choose the wrong order."], "caution": "Some of these results are doubtful; see the notes after them.", "structure": {"cell": {"a": 8.626}, "sites": [["U", "2a", 0, 0, 0], ["Pt", "8c", 0.25, 0.25, 0.25], ["Ge", "24g", 0, 0.1494, 0.3534]], "relaxed_in": "r²SCAN", "before_relaxation": {"source": "a calculated one from the Materials Project", "space_group": "Im-3", "cell": {"a": 8.712}, "sites": [["U", "2a", 0, 0, 0], ["Pt", "8c", 0.25, 0.25, 0.25], ["Ge", "24g", 0, 0.1505, 0.3519]]}}, "values": {"formation_energy_eV_per_atom": -0.321, "energy_above_hull_meV_per_atom": 24, "cohesive_energy_eV_per_atom": 4.72, "band_gap_eV": 0.0, "states_at_fermi_level_per_eV_per_atom": 0.51, "unenhanced_sommerfeld_coefficient_mJ_per_K2_per_mol_of_atoms": 1.2, "density_g_per_cm3": 9.78, "volume_Å3_per_atom": 18.88, "magnetic_order": "ferromagnetic", "kind_of_order_is_decided_in_this_method": false, "net_moment_μB_per_formula_unit": 2.12, "formation_energy_with_spin_orbit_eV_per_atom": -0.318, "band_gap_with_spin_orbit_eV": 0.0, "states_at_fermi_level_with_spin_orbit_per_eV_per_atom": 0.43, "dimensions_of_bonding": 3, "is_polar": false, "nearest_neighbours_Å": {"Pt–Ge": 2.49, "U–Ge": 3.31}, "neighbours": {"U": "12 Ge at 3.31 Å", "Pt": "6 Ge at 2.49 Å [octahedron, angles 82 to 98°]", "Ge": "2 Pt at 2.49 Å, 2 Ge at 2.53 and 2.58 Å and 1 U at 3.31 Å [4 more Ge at 3.28 Å]"}, "shortest_distances_of_other_pairs_Å": {"U–Pt": 3.74}, "lowest_mixture_of_other_formulas": [{"formula": "Ge", "share_of_atoms": 0.412}, {"formula": "Pt2Ge3", "space_group": "Pnma", "share_of_atoms": 0.294, "formation_energy_eV_per_atom": -0.408, "structure_is_from": "the Materials Project"}, {"formula": "UPt2Ge2", "space_group": "P2_1/c", "share_of_atoms": 0.294, "formation_energy_eV_per_atom": -0.766, "structure_is_from": "our own calculations"}], "energy_above_that_mixture_meV_per_atom": 24}, "measured": ["Measurements find no magnetic order (Bauer et al., Physical Review B, 2008).", "Measured: Sommerfeld coefficient 9.18 mJ/(K²·mol of atoms) (filled skutterudite, fit including spin-fluctuation term, low-temperature specific heat).", "Measured: Sommerfeld coefficient 9.18 mJ/(K²·mol of atoms) (filled skutterudite).", "Measured: Sommerfeld coefficient 9.18 mJ/(K²·mol of atoms) (filled skutterudite, single crystal, low-temperature fit including spin-fluctuation term, specific heat).", "Measured: band gap 0 eV (filled skutterudite, a metal, no gap)."], "notes_on_the_results": {"notes": ["Another state ties with parallel spins, which are shown by convention.", "The relaxed crystal is itself among the listed phases, one from the Materials Project, and the Materials Project or the COD lists a sample in its space group.", "The magnetic order is undecided, since the lowest states are too close to rank with confidence."]}, "run_times": {"relaxation_and_ground_state": ["r²SCAN single point, 2 runs (17 atoms): 13 s (6×6×6 k-mesh, light settings) and 16 s (3×3×3 k-mesh, spin-polarised) on 4 vCPUs.", "r²SCAN single point, 7 runs (spin-polarised): from 13 s (17 atoms, 6×6×6 k-mesh, light settings) to 4.6 min (68 atoms, 64 k-points) on 16 vCPUs (AMD EPYC), summing to 13 min.", "r²SCAN relaxation (17 atoms, 5×5×5 k-mesh, spin-polarised, 5 steps): 87 s on 16 vCPUs (AMD EPYC).", "r²SCAN single point (34 atoms, 108 k-points, spin-polarised, light settings): 52 s on 16 vCPUs (AMD EPYC).", "r²SCAN single point with band energies (17 atoms, 256 k-points, bands at 59 k-points, spin-polarised): 28 s on 16 vCPUs (AMD EPYC).", "r²SCAN single point with density of states (17 atoms, 4×4×4 k-mesh, 8×8×8 k-mesh for the density of states, spin-polarised): 40 s on 16 vCPUs (AMD EPYC).", "r²SCAN+SOC single point with density of states (17 atoms, 4×4×4 k-mesh, 8×8×8 k-mesh for the density of states): 1.7 min on 16 vCPUs (AMD EPYC).", "Together these used 4.8 vCPU-hours."]}}